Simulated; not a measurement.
{"formula": "Cu2(AsO4)Cl", "space_group": "P2_1/m", "property": "infrared spectrum", "method": {"name": "r²SCAN, from the harmonic vibrations at Γ and the Born charges, with those charges from Berry phases, and with the electronic permittivity in HSE06", "program": "dft", "known_error": "In our tests of r²SCAN on 200 measured infrared and Raman lines of 41 crystals, half of the frequencies were within 1.6% and nine in ten within 7%, soft ones worst, but no intensity was compared with a measurement; none of those tests was on a magnet."}, "notes": ["In our tests HSE06's electronic permittivity was 5% below the measured one in MnO, and 7 to 25% below PBEsol+U's in four oxides.", "By symmetry, the optical modes are 13Ag + 8Bg, seen in Raman spectra alone; and 10Au + 14Bu, seen in infrared spectra alone.", "Only a few kinds of bond are examined in naming a mode's motion, so it may also stretch others.", "The lines are at their harmonic, transverse frequencies. Stability away from Γ wasn't calculated. Intensities are areas, averaged over directions and for a mole of the formula as it's written. A relative one has the largest as 100, and is null where symmetry forbids the line. Brackets give the direction of the field that is absorbed. Only the main shares of the kinetic energy are given.", "The remaining notes are on the crystal's structure and ground state.", "r²SCAN can choose the wrong magnetic order, or give one to a crystal that really has none."], "caution": "Some of these results are doubtful; see the notes after them.", "structure": {"cell": {"a": 5.259, "b": 6.696, "c": 6.388, "beta": 93.31}, "sites": [["Cu", "2a", 0, 0, 0], ["Cu", "2e", 0.3846, 0.25, 0.2427], ["As", "2e", 0.5369, 0.25, 0.7577], ["O", "2e", 0.3125, 0.25, 0.941], ["O", "2e", 0.3637, 0.25, 0.5335], ["O", "4f", 0.2695, 0.5453, 0.2139], ["Cl", "2e", 0.8484, 0.25, 0.2263]], "relaxed_in": "r²SCAN", "starting_structure": "a calculated one from the Materials Project"}, "values": {"infrared_active_lines": 24, "strongest_line_cm-1": 749, "its_intensity_km_per_mol": 816, "total_intensity_km_per_mol": 4196, "highest_polar_longitudinal_frequency_cm-1": 989, "lines": [{"frequency_cm-1": 73, "symmetry": "Bg", "relative_intensity": null, "raman_active": true, "kinetic_energy": "O 57%, Cu 23%, Cl 20%", "motion": "turns AsO₄ groups"}, {"frequency_cm-1": 76, "symmetry": "Au (∥ b)", "relative_intensity": 2, "raman_active": false, "kinetic_energy": "Cu 90%"}, {"frequency_cm-1": 97, "symmetry": "Ag", "relative_intensity": null, "raman_active": true, "kinetic_energy": "Cu 58%, As 20%, O 19%"}, {"frequency_cm-1": 110, "symmetry": "Bu (⊥ b)", "relative_intensity": 0, "raman_active": false, "kinetic_energy": "Cu 80%"}, {"frequency_cm-1": 112, "symmetry": "Ag", "relative_intensity": null, "raman_active": true, "kinetic_energy": "O 37%, Cu 36%, As 27%"}, {"frequency_cm-1": 129, "symmetry": "Au (∥ b)", "relative_intensity": 0, "raman_active": false, "kinetic_energy": "Cu 55%, Cl 27%"}, {"frequency_cm-1": 134, "symmetry": "Bg", "relative_intensity": null, "raman_active": true, "kinetic_energy": "O 67%, Cl 29%"}, {"frequency_cm-1": 135, "symmetry": "Ag", "relative_intensity": null, "raman_active": true, "kinetic_energy": "Cu 34%, Cl 28%, As 20%"}, {"frequency_cm-1": 138, "symmetry": "Bg", "relative_intensity": null, "raman_active": true, "kinetic_energy": "Cu 49%, O 23%, As 17%"}, {"frequency_cm-1": 142, "symmetry": "Bu (⊥ b)", "relative_intensity": 7, "raman_active": false, "kinetic_energy": "Cu 67%, Cl 18%"}, {"frequency_cm-1": 149, "symmetry": "Au (∥ b)", "relative_intensity": 5, "raman_active": false, "kinetic_energy": "Cu 68%, O 28%"}, {"frequency_cm-1": 159, "symmetry": "Bu (⊥ b)", "relative_intensity": 3, "raman_active": false, "kinetic_energy": "Cu 69%"}, {"frequency_cm-1": 179, "symmetry": "Ag", "relative_intensity": null, "raman_active": true, "kinetic_energy": "Cl 68%"}, {"frequency_cm-1": 195, "symmetry": "Au (∥ b)", "relative_intensity": 5, "raman_active": false, "kinetic_energy": "O 71%, Cu 25%", "motion": "bends AsO₄ groups"}, {"frequency_cm-1": 197, "symmetry": "Bg", "relative_intensity": null, "raman_active": true, "kinetic_energy": "Cl 38%, O 33%, As 29%"}, {"frequency_cm-1": 205, "symmetry": "Bu (⊥ b)", "relative_intensity": 9, "raman_active": false, "kinetic_energy": "O 42%, Cu 30%, Cl 23%"}, {"frequency_cm-1": 216, "symmetry": "Au (∥ b)", "relative_intensity": 13, "raman_active": false, "kinetic_energy": "Cu 50%, Cl 46%"}, {"frequency_cm-1": 216, "symmetry": "Ag", "relative_intensity": null, "raman_active": true, "kinetic_energy": "Cl 83%"}, {"frequency_cm-1": 224, "symmetry": "Ag", "relative_intensity": null, "raman_active": true, "kinetic_energy": "O 46%, As 36%"}, {"frequency_cm-1": 228, "symmetry": "Bu (⊥ b)", "relative_intensity": 2, "raman_active": false, "kinetic_energy": "Cl 49%, Cu 28%"}, {"frequency_cm-1": 251, "symmetry": "Au (∥ b)", "relative_intensity": 6, "raman_active": false, "kinetic_energy": "Cu 41%, O 33%, As 18%"}, {"frequency_cm-1": 251, "symmetry": "Bu (⊥ b)", "relative_intensity": 15, "raman_active": false, "kinetic_energy": "Cl 45%, Cu 40%"}, {"frequency_cm-1": 268, "symmetry": "Bg", "relative_intensity": null, "raman_active": true, "kinetic_energy": "O 53%, Cu 26%, As 19%", "motion": "stretches Cu–O"}, {"frequency_cm-1": 274, "symmetry": "Au (∥ b)", "relative_intensity": 18, "raman_active": false, "kinetic_energy": "O 91%"}, {"frequency_cm-1": 274, "symmetry": "Bu (⊥ b)", "relative_intensity": 0, "raman_active": false, "kinetic_energy": "Cu 37%, O 22%, Cl 21%"}, {"frequency_cm-1": 328, "symmetry": "Au (∥ b)", "relative_intensity": 6, "raman_active": false, "kinetic_energy": "O 83%"}, {"frequency_cm-1": 349, "symmetry": "Bu (⊥ b)", "relative_intensity": 8, "raman_active": false, "kinetic_energy": "O 75%, As 17%", "motion": "bends AsO₄ groups"}, {"frequency_cm-1": 360, "symmetry": "Ag", "relative_intensity": null, "raman_active": true, "kinetic_energy": "O 69%, As 22%", "motion": "bends AsO₄ groups"}, {"frequency_cm-1": 379, "symmetry": "Bg", "relative_intensity": null, "raman_active": true, "kinetic_energy": "O 96%", "motion": "bends AsO₄ groups"}, {"frequency_cm-1": 403, "symmetry": "Ag", "relative_intensity": null, "raman_active": true, "kinetic_energy": "O 56%, Cu 36%", "motion": "stretches Cu–O"}, {"frequency_cm-1": 404, "symmetry": "Bu (⊥ b)", "relative_intensity": 18, "raman_active": false, "kinetic_energy": "O 49%, Cu 41%", "motion": "stretches Cu–O"}, {"frequency_cm-1": 439, "symmetry": "Bg", "relative_intensity": null, "raman_active": true, "kinetic_energy": "O 88%", "motion": "bends AsO₄ groups"}, {"frequency_cm-1": 450, "symmetry": "Ag", "relative_intensity": null, "raman_active": true, "kinetic_energy": "O 83%", "motion": "bends AsO₄ groups"}, {"frequency_cm-1": 453, "symmetry": "Bu (⊥ b)", "relative_intensity": 7, "raman_active": false, "kinetic_energy": "O 76%, As 16%", "motion": "bends AsO₄ groups"}, {"frequency_cm-1": 472, "symmetry": "Ag", "relative_intensity": null, "raman_active": true, "kinetic_energy": "O 91%", "motion": "bends AsO₄ groups"}, {"frequency_cm-1": 473, "symmetry": "Au (∥ b)", "relative_intensity": 17, "raman_active": false, "kinetic_energy": "O 71%, Cu 18%", "motion": "stretches Cu–O"}, {"frequency_cm-1": 494, "symmetry": "Bu (⊥ b)", "relative_intensity": 56, "raman_active": false, "kinetic_energy": "O 85%", "motion": "bends AsO₄ groups"}, {"frequency_cm-1": 739, "symmetry": "Ag", "relative_intensity": null, "raman_active": true, "kinetic_energy": "O 83%, As 17%", "motion": "stretches As–O antisymmetrically"}, {"frequency_cm-1": 749, "symmetry": "Au (∥ b)", "relative_intensity": 100, "raman_active": false, "kinetic_energy": "O 85%", "motion": "stretches As–O antisymmetrically"}, {"frequency_cm-1": 761, "symmetry": "Bu (⊥ b)", "relative_intensity": 84, "raman_active": false, "kinetic_energy": "O 89%", "motion": "stretches As–O"}, {"frequency_cm-1": 765, "symmetry": "Bg", "relative_intensity": null, "raman_active": true, "kinetic_energy": "O 83%, As 16%", "motion": "stretches As–O antisymmetrically"}, {"frequency_cm-1": 791, "symmetry": "Ag", "relative_intensity": null, "raman_active": true, "kinetic_energy": "O 93%", "motion": "stretches As–O"}, {"frequency_cm-1": 796, "symmetry": "Bu (⊥ b)", "relative_intensity": 50, "raman_active": false, "kinetic_energy": "O 89%", "motion": "stretches As–O"}, {"frequency_cm-1": 924, "symmetry": "Ag", "relative_intensity": null, "raman_active": true, "kinetic_energy": "O 90%", "motion": "stretches As–O"}, {"frequency_cm-1": 934, "symmetry": "Bu (⊥ b)", "relative_intensity": 83, "raman_active": false, "kinetic_energy": "O 88%", "motion": "stretches As–O"}]}, "ground_state": {"method": "r²SCAN", "program": "dft", "energy_above_hull_meV_per_atom": 34, "magnetic_order": "antiferromagnetic"}, "notes_on_the_results": {"notes": ["The second strongest line, at 761 cm⁻¹, is 84% as strong as the strongest, so a small error could make them change places.", "The Born charges, as means over directions and each element's atoms, are 2.16 for Cu, 3.97 for As, −1.83 for O and −0.95 for Cl. A line's dipole needn't follow from the mean Born charges, since their principal values run from 1.29 to 2.71 for Cu, from −3.38 to −0.91 for O and from −1.38 to −0.39 for Cl.", "The remaining notes are on the crystal's structure and ground state.", "Without a U, the gap in r²SCAN of a compound with moments on an open d shell can be several times too narrow."]}, "run_times": {"this_property": ["r²SCAN finite-difference Γ-point phonons with their ground state (32 atoms, 60 k-points, spin-polarised): 10 min on 16 vCPUs (AMD EPYC).", "r²SCAN single point with Berry-phase polarisation, 30 runs (32 atoms, 126 k-points, spin-polarised): 29 s to 2.3 min each on 16 vCPUs (AMD EPYC), summing to 50 min.", "HSE06 single point (32 atoms, 24 k-points, spin-polarised): 88 s on 16 vCPUs (AMD EPYC).", "HSE06 DFPT permittivity and Born charges with their ground state (32 atoms, 24 k-points, further k-points of its own for the field's response, spin-polarised): 21 min on 32 vCPUs (AMD EPYC).", "Together these used 28 vCPU-hours."]}}